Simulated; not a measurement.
{"material": "amorphous Ge₁₇Se₅₀Te₃₃", "nominal_atomic_percent": {"Ge": 17.0, "Se": 50.0, "Te": 33.0}, "how_its_cells_were_made": "A learned potential (a NEP) cooled 6 melts of about 100 atoms (starting temperature 1200 K) at 0.7 K/ps, under 0.3 GPa, and another, PET-MAD, annealed them. VASP, in r²SCAN+rVV10 without spin, then relaxed each glass's atoms and volume at 0 K. The melts were cooled under a load, which was chosen to bring six trial glasses near their measured densities. So fast a quench leaves more disorder than a real glass has, and the composition may really crystallise or unmix.", "cell": "Number 1 of 6. One cell's values scatter about the glass's.", "atoms_in_the_cell": {"Ge": 17, "Se": 50, "Te": 33}, "structure": {"method": "A learned potential's quench, last relaxed in r²SCAN+rVV10 by our DFT code.", "cubic_cell_side_angstrom": 14.804, "positions_angstrom": {"Ge": [[8.31, 3.0, 1.65], [13.19, 13.72, 0.95], [8.46, 1.11, 10.51], [10.83, 7.9, 13.42], [6.36, 9.41, 7.8], [2.17, 2.39, 0.41], [4.82, 1.17, 10.65], [0.7, 6.1, 9.82], [6.7, 2.55, 13.42], [1.99, 9.37, 1.58], [13.22, 8.69, 10.68], [5.2, 10.16, 14.6], [11.92, 1.71, 11.21], [14.42, 1.2, 12.91], [4.61, 7.08, 9.63], [12.22, 5.32, 11.17], [9.09, 7.42, 6.26]], "Se": [[14.51, 5.04, 11.73], [2.11, 8.35, 6.92], [6.22, 10.01, 10.11], [12.42, 10.6, 9.49], [8.18, 7.44, 4.05], [6.34, 10.07, 1.89], [4.77, 3.03, 12.13], [2.47, 0.15, 1.19], [14.73, 13.91, 13.94], [9.75, 8.44, 0.65], [5.28, 11.06, 6.46], [10.38, 4.15, 1.78], [12.37, 2.26, 13.5], [5.23, 7.39, 7.32], [13.78, 6.33, 2.95], [12.55, 12.17, 6.48], [10.91, 5.53, 13.16], [4.23, 12.91, 3.76], [11.42, 7.36, 5.91], [13.01, 8.85, 13.05], [6.34, 0.63, 14.7], [5.79, 11.93, 13.14], [9.18, 8.63, 11.85], [11.88, 7.07, 9.6], [3.92, 3.84, 0.71], [10.44, 14.65, 11.03], [0.93, 0.68, 4.81], [7.15, 4.67, 8.58], [7.26, 4.39, 0.03], [14.39, 5.38, 7.82], [2.97, 5.37, 10.02], [14.05, 0.92, 10.57], [4.64, 2.13, 8.48], [0.15, 2.79, 1.63], [2.86, 14.75, 11.19], [11.25, 3.55, 9.88], [8.57, 2.93, 11.99], [2.82, 9.76, 3.76], [1.65, 14.41, 6.81], [3.17, 4.53, 6.18], [0.73, 8.45, 10.2], [1.63, 2.41, 12.91], [8.71, 9.41, 7.48], [6.64, 14.43, 10.87], [9.14, 5.4, 7.56], [2.24, 7.06, 1.12], [8.74, 1.72, 8.22], [4.0, 9.27, 10.38], [2.95, 10.86, 0.0], [7.21, 2.94, 3.79]], "Te": [[4.21, 14.76, 7.19], [13.42, 1.29, 5.89], [2.89, 7.16, 13.49], [14.52, 12.06, 9.25], [6.5, 12.48, 2.58], [9.54, 11.12, 11.59], [5.75, 5.03, 3.81], [8.8, 0.59, 0.75], [10.15, 11.83, 2.5], [10.58, 3.96, 4.35], [8.25, 12.19, 13.75], [2.72, 7.28, 4.67], [1.22, 11.52, 11.52], [3.91, 0.57, 3.29], [9.98, 14.33, 7.71], [13.85, 4.92, 0.79], [14.29, 10.06, 1.39], [11.92, 0.98, 1.96], [3.03, 12.67, 9.69], [13.29, 4.12, 4.51], [11.3, 10.01, 4.23], [6.89, 12.81, 7.4], [14.41, 8.54, 6.43], [3.23, 3.98, 3.38], [10.68, 7.48, 3.1], [0.01, 11.24, 6.01], [8.71, 13.54, 5.39], [14.73, 12.42, 2.74], [11.95, 14.27, 4.33], [1.18, 3.47, 7.32], [5.54, 7.66, 13.83], [6.76, 6.04, 10.7], [11.48, 11.95, 0.09]]}}, "density": {"method": "The volume that VASP's r²SCAN+rVV10 gave after the learned potential's quench.", "known_error": "It was about 4% under the measured density in 32 chalcogenide glasses and films.", "g_per_cm3": 4.81}, "thermal_conductivity": {"method": "Calculated by the harmonic theory of Allen and Feldman, in r²SCAN+rVV10 without spin, by our plane-wave PAW DFT code. That relaxed the cell's atoms again at its volume, to 0.003 eV/Å, and found its force constants by perturbation theory, at 300 eV and Γ. They were interpolated to 4×4×4 wavevectors. The long-ranged forces of the Born charges are left out in this cell, where the filled and empty levels at that k-point, which may be a defect's, lie within 0.5 eV, and the levels there are smeared by 0.05 eV. A mode's diffusivity sums its couplings to the others by the heat flux, and we gave that sum's delta function a Gaussian's standard deviation of 0.32 meV, which is four spacings of the lower half of the modes. The modes have Bose–Einstein statistics, and the structure is frozen at every temperature. Anharmonicity, the long free paths of sound waves, any electrons' heat and a film's interfaces are left out.", "known_error": "It usually reads low, and it failed its check on changes. For about 35 chalcogenide glasses and films at room temperature, it gave a median of about 0.75 of the measured value, and 0.6 to 1.15 for eight in ten. Most bulk selenides read about 0.7, as did Ge₂Sb₂Te₅, the best-measured film, while one laboratory's films and two Te-rich glasses mostly read high. It followed the changes among bulk Ge–Ga–Se glasses, but among like tellurides it did worse than assuming none. Other temperatures are unchecked, and many such glasses soften or crystallise below 600 K.", "at_300_k_w_per_m_k": 0.129, "along_x_y_and_z_at_300_k_w_per_m_k": [0.148, 0.119, 0.119], "by_temperature_w_per_m_k": {"100 K": 0.121, "150 K": 0.126, "200 K": 0.128, "250 K": 0.128, "300 K": 0.129, "400 K": 0.129, "500 K": 0.13, "600 K": 0.13}}, "run_times": ["r²SCAN+rVV10 relaxation, perturbation theory and Allen–Feldman sums in our DFT code (100 atoms): 2,533 s on 16 vCPUs (AMD EPYC)."]}